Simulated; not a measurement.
{"formula": "Cu2ZnSnTe2Se2", "space_group": "C2", "property": "Bader charges", "method": {"name": "r²SCAN+rVV10, with Bader's analysis of the density", "program": "our DFT code", "known_error": "In our tests on over 100 crystals, our DFT code's and VASP's mean charges of an element differed by 0.01 e in the median, and by about 0.3 e at most, in perchlorates, where our DFT code's match a calculation with all the electrons."}, "notes": ["A Bader charge is not an oxidation state: in a salt it's usually smaller, and in an alloy it also counts how the atoms share the space.", "Our own script averages the atoms' charges, and gives any maximum of the density on a bond between two like atoms of a non-metal or metalloid to those atoms.", "The values leave out spin–orbit coupling.", "The remaining notes are on the crystal's structure and ground state.", "r²SCAN+rVV10 puts Cu's and Ag's filled d levels too high, so such a compound's gap is typically 0.6 to 1.1 eV too narrow, and can close."], "structure": {"cell": {"a": 13.128, "b": 5.882, "c": 5.869, "beta": 116.36}, "sites": [["Cu", "4c", 0.25, 0, 0.2766], ["Zn", "2a", 0, 0.5186, 0], ["Sn", "2b", 0, 0.9775, 0.5], ["Te", "4c", 0.1383, 0.2591, 0.8968], ["Se", "4c", 0.1333, 0.7389, 0.3715]], "relaxed_in": "r²SCAN+rVV10", "starting_structure": "a calculated one from the Open Quantum Materials Database"}, "values": {"mean_charges_e": {"Cu": 0.31, "Zn": 0.68, "Sn": 0.98, "Te": -0.43, "Se": -0.71}, "mean_basin_volumes_Å3": {"Cu": 16.0, "Zn": 15.9, "Sn": 23.9, "Te": 36.1, "Se": 29.5}}, "ground_state": {"method": "r²SCAN+rVV10", "program": "our DFT code", "energy_above_hull_meV_per_atom": 36, "magnetic_order": "none"}, "run_times": {"this_property": ["Our DFT code, r²SCAN+rVV10 single point with Bader charges (8 atoms, 432 k-points): 22 s on 16 vCPUs (AMD EPYC)."]}}